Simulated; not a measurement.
{"formula": "VNiRhPt", "space_group": "I-4m2", "property": "relaxed structure and formation energy", "method": {"name": "r²SCAN", "program": "dft", "known_error": "On magnetic metals in our tests, it missed measured formation enthalpies by 0.08 eV per atom and volumes by 2% on average. Its competing phases and elements may have used any of our builds. Put on one zero, their energies agreed within 0.13 meV per atom in nine of ten, but about one magnetic run in fifty ended in another state."}, "notes": ["A learned potential took the relaxation's first steps, and DFT finished it. No distortion of lower symmetry was looked for, except any that an order of spins or orbitals brings, so the crystal may be unstable against one.", "The values with spin–orbit coupling rest on a further run, with no atom moved and the spins started along c. All the others leave it out.", "The hull is built from a list of measured and predicted phases of these elements, in the same method. Most of those were relaxed by a learned potential and then loosely by DFT, which in a few left the potential's cell as it was.", "In our tests the cohesive energies of 22 transition metals missed by 0.4 eV per atom on average, and a compound carries its elements' errors in proportion.", "The states at the Fermi level are averaged over about 0.1 eV.", "The formation energy is relative to bcc V, ferromagnetic fcc Ni, fcc Rh and fcc Pt.", "Our list of phases has no other structure of this formula, so none was compared."], "caution": "Some of these results are doubtful; see the notes after them.", "structure": {"cell": {"a": 3.808, "c": 7.228}, "sites": [["V", "2a", 0, 0, 0], ["Ni", "2b", 0, 0, 0.5], ["Rh", "2c", 0, 0.5, 0.25], ["Pt", "2d", 0, 0.5, 0.75]], "relaxed_in": "r²SCAN", "before_relaxation": {"source": "a calculated one from the Alexandria database", "space_group": "I-4m2", "cell": {"a": 3.833, "c": 7.322}, "sites": [["V", "2a", 0, 0, 0], ["Ni", "2b", 0, 0, 0.5], ["Rh", "2c", 0, 0.5, 0.25], ["Pt", "2d", 0, 0.5, 0.75]]}}, "values": {"formation_energy_eV_per_atom": -0.429, "energy_above_hull_meV_per_atom": 5, "cohesive_energy_eV_per_atom": 5.54, "band_gap_eV": 0.0, "states_at_fermi_level_per_eV_per_atom": 0.82, "unenhanced_sommerfeld_coefficient_mJ_per_K2_per_mol_of_atoms": 1.92, "density_g_per_cm3": 12.92, "volume_Å3_per_atom": 13.1, "magnetic_order": "antiferromagnetic", "kind_of_order_is_decided_in_this_method": true, "net_moment_μB_per_formula_unit": 0.0, "formation_energy_with_spin_orbit_eV_per_atom": -0.429, "band_gap_with_spin_orbit_eV": 0.0, "states_at_fermi_level_with_spin_orbit_per_eV_per_atom": 0.81, "dimensions_of_bonding": 3, "is_polar": false, "nearest_neighbours_Å": {"Ni–Rh": 2.62, "V–Pt": 2.62, "V–Rh": 2.62}, "neighbours": {"V": "4 Rh at 2.62 Å, 4 Pt at 2.62 Å and 4 Ni at 2.69 Å [cuboctahedron]", "Ni": "4 Rh at 2.62 Å, 4 Pt at 2.62 Å and 4 V at 2.69 Å [cuboctahedron]", "Rh": "4 V at 2.62 Å, 4 Ni at 2.62 Å and 4 Pt at 2.69 Å [cuboctahedron]", "Pt": "4 V at 2.62 Å, 4 Ni at 2.62 Å and 4 Rh at 2.69 Å [cuboctahedron]"}, "shortest_distances_of_other_pairs_Å": {"V–V": 3.81, "Ni–Ni": 3.81, "Rh–Rh": 3.81, "Pt–Pt": 3.81}, "lowest_mixture_of_other_formulas": [{"formula": "VRh3", "space_group": "P6_3/mmc", "share_of_atoms": 0.333, "formation_energy_eV_per_atom": -0.424, "structure_is_from": "the Materials Project"}, {"formula": "VNiPt2", "space_group": "Pmmn", "share_of_atoms": 0.333, "formation_energy_eV_per_atom": -0.498, "structure_is_from": "Alexandria"}, {"formula": "VNi2Pt", "space_group": "I-4m2", "share_of_atoms": 0.333, "formation_energy_eV_per_atom": -0.38, "structure_is_from": "Alexandria"}], "energy_above_that_mixture_meV_per_atom": 5}, "notes_on_the_results": {"notes": ["The VRh₃ in the mixture lies 9 meV per atom below a measured form, which is in space group Pm-3m (COD 1523066).", "DFT often gives a metal weak moments that the real one lacks, so this one's may not be real."]}, "run_times": {"relaxation_and_ground_state": ["The learned potential PET-OMat, first guess at the structure, which DFT may not use (4 atoms): 10 s on 4 vCPUs (AMD EPYC).", "r²SCAN single point, 8 runs (4 atoms): from 9 s (800 k-points, light settings) to 17 s (800 k-points, spin-polarised, light settings) on 4 vCPUs (AMD EPYC), summing to 98 s.", "r²SCAN single point, 3 runs (8 atoms, spin-polarised): from 16 s (432 k-points, light settings) to 38 s (1,944 k-points) on 16 vCPUs (AMD EPYC), summing to 72 s.", "r²SCAN relaxation (4 atoms, 800 k-points, spin-polarised, 4 steps): 20 s on 4 vCPUs (AMD EPYC).", "r²SCAN relaxation, 2 runs (spin-polarised): 24 s (4 atoms, 3,888 k-points, 4 steps) and 68 s (8 atoms, 1,944 k-points, 5 steps) on 16 vCPUs (AMD EPYC).", "r²SCAN single point, 2 runs (8 atoms, 400 k-points, spin-polarised, light settings): 5.9 to 6.4 min each on 4 vCPUs (AMD EPYC).", "r²SCAN single point, 4 runs (8 atoms, 500 k-points, spin-polarised, light settings): 44 to 83 s each on 16 vCPUs, summing to 3.7 min.", "r²SCAN single point with band energies (8 atoms, 1,944 k-points, bands at 332 k-points, spin-polarised): 58 s on 16 vCPUs (AMD EPYC).", "r²SCAN single point with density of states (8 atoms, 216 k-points, 1,728-point k-mesh for the density of states, spin-polarised): 25 s on 16 vCPUs (AMD EPYC).", "r²SCAN+SOC single point with density of states (8 atoms, 216 k-points, 1,728-point k-mesh for the density of states): 35 s on 16 vCPUs (AMD EPYC).", "Together these used 3.2 vCPU-hours."]}}